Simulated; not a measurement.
{"formula": "BaTiGe3O9", "space_group": "P-6c2", "property": "Raman spectrum", "method": {"name": "harmonic modes at Γ, from force constants, Born charges and Raman tensors by perturbation theory in r²SCAN, with Placzek's formula for a powder's areas at 532 nm and 300 K, off resonance", "program": "The DFT code, with our own scripts for the modes, their symmetries and their areas", "known_error": "In our tests on 40 insulators, half of 110 measured Raman lines were met within 1.4%, and nine in ten within 7%; the line of largest area was the one that is measured strongest in 8 of 10 crystals (whose spectra we took from memory), and no efficiency was set against a measured one."}, "notes": ["Strongest means of largest area. Widths aren't calculated, and a narrow line may stand taller.", "Only a few kinds of bond are examined in naming a mode's motion, so it may also stretch others.", "Polar modes are given at their transverse frequencies, with only the Raman area that is scattered within about 15 cm⁻¹ of those. Their longitudinal and oblique waves scatter at other frequencies, and are left out of the lines, the total and the shares.", "Stability away from Γ wasn't calculated.", "The remaining notes are on the crystal's structure and ground state.", "In a wide-gap oxide of Ti, V, Nb, Ta, Mo or W, the gap in r²SCAN is typically 0 to 15% below the measured edge of absorption, by our tests."], "structure": {"cell": {"a": 6.825, "c": 10.201}, "sites": [["Ba", "2a", 0, 0, 0], ["Ti", "2c", "1/3", "2/3", 0], ["Ge", "6k", 0.4448, 0.0329, 0.25], ["O", "6k", 0.3929, 0.2634, 0.25], ["O", "12l", 0.1088, 0.4199, 0.1078]], "relaxed_in": "r²SCAN", "starting_structure": "a calculated one from the Materials Project"}, "values": {"lines_allowed_by_symmetry": 34, "strongest_line_cm-1": 503, "strongest_line_percent_of_area": 24, "strongest_line_efficiency_1e-9_per_cm_per_sr": 120, "total_efficiency_1e-9_per_cm_per_sr": 510, "lines": [{"frequency_cm-1": 64, "symmetry": "E″", "area_percent_of_strongest": 2, "kinetic_energy_and_motion": "Ba 86%"}, {"frequency_cm-1": 91, "symmetry": "E″", "area_percent_of_strongest": 22, "kinetic_energy_and_motion": "O 72%, Ge 25%; turns Ge₃O₉ groups"}, {"frequency_cm-1": 94, "symmetry": "E′", "area_percent_of_strongest": 3, "kinetic_energy_and_motion": "Ba 72%, Ge 18%"}, {"frequency_cm-1": 111, "symmetry": "E′", "area_percent_of_strongest": 8, "kinetic_energy_and_motion": "Ge 65%, O 33%; shifts Ge₃O₉ groups"}, {"frequency_cm-1": 119, "symmetry": "E″", "area_percent_of_strongest": 5, "kinetic_energy_and_motion": "O 78%, Ge 19%; bends Ge₃O₉ groups"}, {"frequency_cm-1": 146, "symmetry": "E″", "area_percent_of_strongest": "<1", "kinetic_energy_and_motion": "O 41%, Ge 34%, Ti 24%"}, {"frequency_cm-1": 165, "symmetry": "A1′", "area_percent_of_strongest": 10, "kinetic_energy_and_motion": "Ge 86%; turns Ge₃O₉ groups"}, {"frequency_cm-1": 169, "symmetry": "E″", "area_percent_of_strongest": 24, "kinetic_energy_and_motion": "O 84%, Ge 15%; bends Ge₃O₉ groups"}, {"frequency_cm-1": 182, "symmetry": "E″", "area_percent_of_strongest": 21, "kinetic_energy_and_motion": "O 65%, Ti 24%"}, {"frequency_cm-1": 185, "symmetry": "E′", "area_percent_of_strongest": 1, "kinetic_energy_and_motion": "Ge 49%, O 40%; bends Ge₃O₉ groups"}, {"frequency_cm-1": 203, "symmetry": "E′", "area_percent_of_strongest": 3, "kinetic_energy_and_motion": "Ge 56%, O 44%; bends Ge₃O₉ groups"}, {"frequency_cm-1": 239, "symmetry": "E′", "area_percent_of_strongest": 7, "kinetic_energy_and_motion": "O 54%, Ge 33%; bends Ge₃O₉ groups"}, {"frequency_cm-1": 249, "symmetry": "A1′", "area_percent_of_strongest": 4, "kinetic_energy_and_motion": "O 72%, Ge 28%; bends Ge₃O₉ groups"}, {"frequency_cm-1": 267, "symmetry": "E′", "area_percent_of_strongest": "<1", "kinetic_energy_and_motion": "O 79%, Ge 20%; bends Ge₃O₉ groups"}, {"frequency_cm-1": 276, "symmetry": "E″", "area_percent_of_strongest": 7, "kinetic_energy_and_motion": "O 64%, Ge 32%; bends Ge₃O₉ groups"}, {"frequency_cm-1": 339, "symmetry": "E′", "area_percent_of_strongest": "<1", "kinetic_energy_and_motion": "O 67%, Ti 30%; bends Ge₃O₉ groups"}, {"frequency_cm-1": 350, "symmetry": "E″", "area_percent_of_strongest": 7, "kinetic_energy_and_motion": "O 85%; bends Ge₃O₉ groups"}, {"frequency_cm-1": 379, "symmetry": "E′", "area_percent_of_strongest": 9, "kinetic_energy_and_motion": "O 95%; bends Ge₃O₉ groups"}, {"frequency_cm-1": 379, "symmetry": "A1′", "area_percent_of_strongest": 1, "kinetic_energy_and_motion": "Ge 60%, O 40%; bends Ge₃O₉ groups"}, {"frequency_cm-1": 403, "symmetry": "E″", "area_percent_of_strongest": 20, "kinetic_energy_and_motion": "O 82%, Ge 17%; bends Ge₃O₉ groups"}, {"frequency_cm-1": 419, "symmetry": "E′", "area_percent_of_strongest": 2, "kinetic_energy_and_motion": "O 64%, Ti 30%; stretches Ti–O"}, {"frequency_cm-1": 441, "symmetry": "E″", "area_percent_of_strongest": 1, "kinetic_energy_and_motion": "O 50%, Ti 33%, Ge 17%; bends Ge₃O₉ groups"}, {"frequency_cm-1": 486, "symmetry": "A1′", "area_percent_of_strongest": 48, "kinetic_energy_and_motion": "O 93%; bends Ge₃O₉ groups"}, {"frequency_cm-1": 503, "symmetry": "A1′", "area_percent_of_strongest": 100, "kinetic_energy_and_motion": "O 96%; stretches Ge–O symmetrically"}, {"frequency_cm-1": 535, "symmetry": "E′", "area_percent_of_strongest": "<1", "kinetic_energy_and_motion": "O 61%, Ge 39%; stretches Ge–O"}, {"frequency_cm-1": 541, "symmetry": "E′", "area_percent_of_strongest": 3, "kinetic_energy_and_motion": "O 58%, Ge 39%; stretches Ge–O"}, {"frequency_cm-1": 754, "symmetry": "E′", "area_percent_of_strongest": 4, "kinetic_energy_and_motion": "O 88%; stretches Ge–O"}, {"frequency_cm-1": 757, "symmetry": "E″", "area_percent_of_strongest": 28, "kinetic_energy_and_motion": "O 84%, Ge 16%; stretches Ge–O antisymmetrically"}, {"frequency_cm-1": 777, "symmetry": "E′", "area_percent_of_strongest": 3, "kinetic_energy_and_motion": "O 89%; stretches Ge–O"}, {"frequency_cm-1": 788, "symmetry": "E″", "area_percent_of_strongest": 53, "kinetic_energy_and_motion": "O 86%; stretches Ge–O antisymmetrically"}, {"frequency_cm-1": 818, "symmetry": "A1′", "area_percent_of_strongest": 4, "kinetic_energy_and_motion": "O 91%; stretches Ge–O antisymmetrically"}, {"frequency_cm-1": 890, "symmetry": "E′", "area_percent_of_strongest": "<1", "kinetic_energy_and_motion": "O 97%; stretches Ge–O"}, {"frequency_cm-1": 897, "symmetry": "E′", "area_percent_of_strongest": "<1", "kinetic_energy_and_motion": "O 96%; stretches Ge–O"}, {"frequency_cm-1": 910, "symmetry": "A1′", "area_percent_of_strongest": 10, "kinetic_energy_and_motion": "O 94%; stretches Ge–O"}], "optical_modes_by_where_symmetry_allows_them": {"Raman": "7A1′ + 12E″", "infrared": "6A2″", "Raman and infrared": "15E′", "neither Raman nor infrared": "5A1″ + 9A2′"}, "mean_electronic_permittivity": 3.42}, "ground_state": {"method": "r²SCAN", "program": "dft", "energy_above_hull_meV_per_atom": 19, "magnetic_order": "none"}, "notes_on_the_results": {"notes": ["In the vibration at 503 cm⁻¹, with the largest move of an atom taken as 0.1 Å, the first-order changes of length include 0.00 to +0.05 Å for Ge–O (1.73 to 1.78 Å long, and changing most at 1.78).", "For the three strongest lines, the sites with at least 15% of the kinetic energy are: O1 (92%) in the A1′ line at 503 cm⁻¹; O2 (86%) in the E″ line at 788 cm⁻¹; O2 (92%) in the A1′ line at 486 cm⁻¹. An element's sites are numbered in the structure's order."]}, "run_times": {"this_property": ["r²SCAN DFPT Γ-point phonons, permittivity and Born charges with their ground state (28 atoms, 48 k-points, further k-points of its own for the field's response): 98 s on 16 vCPUs (AMD EPYC).", "r²SCAN DFPT Raman tensors and χ⁽²⁾ with their ground state (28 atoms, 18 k-points, further k-points of its own for the field's response): 98 s on 16 vCPUs (AMD EPYC).", "Together these used 52 vCPU-minutes."]}}